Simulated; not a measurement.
{"formula": "Fr2SnO3", "space_group": "Cmcm", "property": "Mössbauer parameters", "of": {"nucleus": "119Sn"}, "method": {"name": "r²SCAN", "program": "dft", "known_error": "In our tests its isomer shifts missed 27 measured ones by 0.12 mm/s on average, and its splittings were typically a quarter off, and too large for tin(II)."}, "notes": ["The parameters are for atoms at rest. Velocities are for the γ ray of 23.87 keV. The splitting has the sign of eQVzz, for the excited level's tabulated quadrupole moment Q of −132 mb (Stone, IAEA, INDC(NDS)-0833, 2021).", "The isomer shift is against CaSnO₃ or SnO₂, from the density at the nucleus by a straight line that is fitted to the measured shifts of 27 sites. How well it ranks similar crystals hasn't been tested.", "Spin–orbit coupling is left out, which can move the gradients at and beside Sn. In our tests it moved some heavy elements' by next to nothing, and Bi's in Bi₂Se₃ by over half.", "Where the asymmetry is near 1, the signs and Vzz's axis say little.", "The remaining notes are on the crystal's structure and ground state.", "Nearly all the compounds of Fr from which the hull is built are copies of like elements' compounds, so a missing competing phase is likelier than usual.", "The gap in r²SCAN is typically 20 to 30% too narrow, by our tests."], "values": {"sites": {"Sn": {"isomer_shift_mm_per_s": 0.5, "quadrupole_splitting_mm_per_s": -0.59, "Vzz_1e21_V_per_m2": 6.32, "asymmetry": 0.92, "Vzz_axis": "along a"}}}, "structure": {"cell": {"a": 11.582, "b": 7.971, "c": 5.867}, "sites": [["Fr", "8g", 0.1618, 0.1495, 0.25], ["Sn", "4c", 0, 0.5807, 0.25], ["O", "4c", 0, 0.8255, 0.25], ["O", "8e", 0.3853, 0, 0]], "relaxed_in": "r²SCAN", "starting_structure": "a guess, made by putting other elements into another crystal's structure, with its cell estimated from like compounds, by learned potentials and a fit to DFT's volumes"}, "ground_state": {"method": "r²SCAN", "program": "dft", "energy_above_hull_meV_per_atom": 0, "magnetic_order": "none"}, "notes_on_the_results": {"notes": ["By Löwdin's projections, Sn's valence shell holds 0.90 s and 1.59 p electrons, of which the p orbital along the axis of Vzz holds 0.54 electrons, and the two across it 0.53 each on average. These counts move charge from anions to cations, so they compare only between sites with like neighbours, and to about 0.03 electron. In our tests an imbalance of under 0.2 electron followed the gradient poorly. In a few test crystals an s electron was worth about +3.6 mm/s of shift, and a p electron −0.4."]}, "run_times": {"this_property": ["r²SCAN single point with electric field gradients (12 atoms, 160 k-points): 30 s on 4 vCPUs (Intel Xeon).", "r²SCAN single point (12 atoms, 160 k-points): 68 s on 4 vCPUs (Intel Xeon).", "Together these used 6.5 vCPU-minutes."]}}